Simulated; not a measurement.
{"formula": "CeGeOSe2", "space_group": "P2_1/m", "property": "orbital make-up of the electronic states", "method": {"name": "r²SCAN, with Löwdin's projections of the states", "program": "our DFT code", "known_error": "In our tests on 61 crystals, our DFT code and VASP agreed within 0.05 eV on a centre and 1 point on a share nine times in ten, but another choice of orbitals often changes a share by 10 to 60% of itself, and typically moves a centre by 0.1 eV, or by 0.3 for an early metal's d and 0.7 for a metal's p."}, "notes": ["Our DFT code projects the states on free atoms' orbitals, made orthogonal by Löwdin's method, and our own script averages over energy, so counts and shares are approximate.", "A shell's centre is the mean energy of the middle 80% of its filled states, over all its element's atoms, and its marks are the means around their 10% and 90% points. Its count includes its share of the bonds, so a formally empty shell has one too.", "What a shell has below the lowest energy that is counted, as in the 2s bands of N, O and F, is left out, so its count can be short.", "Energies are from the Fermi level, and states are counted down to −12 eV, or −17 for Ge 4s. A shell may have gaps between its marks, so its centre is a mean and needn't be a level. Weight in a distant band can pull a mark far out, and the centre too.", "Densities of states are of both spins, and are converged to about 5%, except beside narrow peaks and in dips. Those at the Fermi level are averaged over about 0.1 eV, so beside a steep edge they take in its tail.", "The rest of the states lies in shells that aren't named, such as most elements' outer s, or in no orbital, as between the atoms. Most metals' empty p shells aren't projected on, so their neighbours' counts and shares take in part of that weight.", "The d shell of Ce is wide enough to take in part of the neighbours' states, so its weight in the filled states and at the Fermi level can be too high.", "These states are calculated without spin–orbit coupling, which would split Ce 4f and Se 4p.", "The remaining notes are on the crystal's structure and ground state.", "r²SCAN leaves the 4f electron of trivalent Ce at the Fermi level, which can make an insulator a metal. A partly filled 4f shell has several states in r²SCAN, and a calculation can end in one that is up to 0.1 eV per atom above the lowest."], "caution": "The crystal's structure or ground state is in some doubt; see the notes after the results.", "structure": {"cell": {"a": 3.95, "b": 3.898, "c": 13.371, "beta": 90.27}, "sites": [["Ce", "2e", 0.2498, 0.25, 0.0951], ["Ge", "2e", 0.2908, 0.25, 0.6068], ["O", "2e", 0.7505, 0.25, 0.0003], ["Se", "2e", 0.2473, 0.25, 0.8002], ["Se", "2e", 0.2751, 0.25, 0.3908]], "relaxed_in": "r²SCAN", "starting_structure": "a calculated one from the Alexandria database"}, "values": {"filled_shells": {"Ce 5d": {"electrons_per_atom": 1.4, "centre_eV": -4.11, "lower_mark_eV": -5.3, "upper_mark_eV": -1.6}, "Ce 4f": {"electrons_per_atom": 1.0, "centre_eV": -1.37, "lower_mark_eV": -4.3, "upper_mark_eV": 0.0}, "Ge 4s": {"electrons_per_atom": 1.7, "centre_eV": -7.24, "lower_mark_eV": -11.7, "upper_mark_eV": -0.9}, "Ge 4p": {"electrons_per_atom": 1.7, "centre_eV": -3.4, "lower_mark_eV": -5.1, "upper_mark_eV": -1.3}, "O 2p": {"electrons_per_atom": 4.6, "centre_eV": -4.35, "lower_mark_eV": -5.2, "upper_mark_eV": -2.9}, "Se 4p": {"electrons_per_atom": 4.4, "centre_eV": -2.65, "lower_mark_eV": -5.7, "upper_mark_eV": -1.0}}, "states_at_the_fermi_level_per_eV_per_atom": 0.76, "mean_states_per_eV_per_atom_in_ranges_from_the_fermi_level": {"−1.5 to 0 eV": 0.4, "−0.3 to 0 eV": 0.48, "0 to 0.3 eV": 0.61, "0 to 1.5 eV": 1.78}, "shares_at_the_fermi_level_percent": {"Ce 4f": 74, "Se 4p": 14, "Ge 4s": 5, "Ge 4p": 3, "Ce 5d": 1, "O 2p": 1, "the rest": 1}, "states_at_the_fermi_level_per_eV_per_atom_of_its_element": {"Ce 5d": 0.045, "Ce 4f": 2.79, "Ge 4s": 0.2, "Ge 4p": 0.13, "O 2p": 0.036, "Se 4p": 0.27}}, "ground_state": {"method": "r²SCAN", "program": "our DFT code", "energy_above_hull_meV_per_atom": 29, "magnetic_order": "ferromagnetic", "kind_of_order_is_decided_in_this_method": false}, "notes_on_the_results": {"notes": ["Within 1.5 eV of the Fermi level the density of states, per eV and atom and averaged over about 0.1 eV, is highest (4.20) at +1.00 eV. It stays above half of that from +0.78 to +1.23 eV. Within 1.5 eV of the Fermi level it is lowest (0.24) at −0.60 eV.", "The remaining notes are on the crystal's structure and ground state.", "The crystal's relaxation began in space group P4/nmm with 10 atoms in the primitive cell, and didn't keep that symmetry.", "The magnetic order is undecided, since an order that lay near or below parallel spins in rougher runs has no final run on this structure. DFT often gives a metal weak moments that the real one lacks, so this one's may not be real."]}, "run_times": {"this_property": ["Our DFT code, r²SCAN single point with density of states (20 atoms, 135 k-points, 765-point k-mesh for the density of states, spin-polarised): 20 min on 16 vCPUs (Intel Xeon)."]}}